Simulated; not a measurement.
{"formula": "Zn3Al2", "space_group": "R-3m", "property": "orbital make-up of the electronic states", "method": {"name": "r²SCAN, with Löwdin's projections of the states", "program": "our DFT code", "known_error": "In our tests on 61 crystals, our DFT code and VASP agreed within 0.05 eV on a centre and 1 point on a share nine times in ten, but another choice of orbitals often changes a share by 10 to 60% of itself, and typically moves a centre by 0.1 eV, or by 0.3 for an early metal's d and 0.7 for a metal's p."}, "notes": ["Our DFT code projects the states on free atoms' orbitals, made orthogonal by Löwdin's method, and our own script averages over energy, so counts and shares are approximate.", "A shell's centre is the mean energy of the middle 80% of its filled states, over all its element's atoms, and its marks are the means around their 10% and 90% points. Its count includes its share of the bonds, so a formally empty shell has one too.", "In our tests against measurement (in arXiv:1505.05245 and arXiv:2007.11150), r²SCAN put the d states of Zn and Cd 1.6 to 3.2 eV too high.", "Energies are from the Fermi level, and states are counted down to −17 eV. A shell may have gaps between its marks, so its centre is a mean and needn't be a level. Weight in a distant band can pull a mark far out, and the centre too.", "Densities of states are of both spins, and are converged to about 5%, except beside narrow peaks and in dips. Those at the Fermi level are averaged over about 0.1 eV, so beside a steep edge they take in its tail."], "caution": "Some of these results are doubtful; see the notes after them.", "values": {"filled_shells": {"Zn 3d": {"electrons_per_atom": 10.0, "centre_eV": -7.91, "lower_mark_eV": -8.5, "upper_mark_eV": -7.4}, "Al 3p": {"electrons_per_atom": 2.4, "centre_eV": -4.59, "lower_mark_eV": -9.1, "upper_mark_eV": -0.9}}, "states_at_the_fermi_level_per_eV_per_atom": 0.29, "mean_states_per_eV_per_atom_in_ranges_from_the_fermi_level": {"−1.5 to 0 eV": 0.29, "−0.3 to 0 eV": 0.3, "0 to 0.3 eV": 0.28, "0 to 1.5 eV": 0.32}, "shares_at_the_fermi_level_percent": {"Al 3p": 34, "Zn 3d": 2, "the rest": 64}, "states_at_the_fermi_level_per_eV_per_atom_of_its_element": {"Zn 3d": 0.009, "Al 3p": 0.25}}, "structure": {"cell": {"a": 2.776, "c": 33.824}, "sites": [["Zn", "3a", 0, 0, 0], ["Zn", "6c", 0, 0, 0.3981], ["Al", "6c", 0, 0, 0.2013]], "relaxed_in": "r²SCAN", "starting_structure": "a calculated one from the Alexandria database"}, "ground_state": {"method": "r²SCAN", "program": "our DFT code", "energy_above_hull_meV_per_atom": 26, "magnetic_order": "none"}, "notes_on_the_results": {"notes": ["Within 1.5 eV of the Fermi level the density of states, per eV and atom and averaged over about 0.1 eV, is highest (0.37) at +1.05 eV. Within 1.5 eV of the Fermi level it is lowest (0.27) at the lower end of that range.", "The rest of the states lies in shells that aren't named, such as most elements' outer s, or in no orbital, as between the atoms. At the Fermi level it is so large that the named shells are a poor description. Most metals' empty p shells aren't projected on, so their neighbours' counts and shares take in part of that weight."]}, "run_times": {"this_property": ["Our DFT code, r²SCAN single point with density of states (5 atoms, 15×15×15 k-mesh, 27×27×27 k-mesh for the density of states): 28 s on 16 vCPUs (AMD EPYC)."]}}